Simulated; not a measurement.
{"formula": "Ti2FeGe2", "space_group": "C2/m", "property": "Bader charges", "method": {"name": "r²SCAN, with Bader's analysis of the density", "program": "our DFT code", "known_error": "In our tests on over 100 crystals, our DFT code's and VASP's mean charges of an element differed by 0.01 e in the median, and by about 0.3 e at most, in perchlorates, where our DFT code's match a calculation with all the electrons."}, "notes": ["Sites are numbered by element in the order of the structure's list, and are given only where an element's atoms differ by 0.05 e or more.", "A Bader charge is not an oxidation state: in a salt it's usually smaller, and in an alloy it also counts how the atoms share the space.", "Our own script averages the atoms' charges, and gives any maximum of the density on a bond between two like atoms of a non-metal or metalloid to those atoms.", "Electrons between the atoms, as in an electride, count as an atom's unless the density has a maximum there.", "The remaining notes are on the crystal's structure and ground state.", "r²SCAN puts the magnetic metals Cr, Fe and Co too low in energy beside many of their compounds, so one that has been made can seem unstable, most of all where that element is among its competing phases.", "r²SCAN can give a metal moments that are too large, or that the real one lacks, and can choose the wrong order."], "caution": "The crystal's structure or ground state is in some doubt; see the notes after the results.", "structure": {"cell": {"a": 9.608, "b": 3.854, "c": 9.207, "beta": 117.35}, "sites": [["Ti", "4i", 0.0154, 0, 0.3353], ["Ti", "4i", 0.1779, 0, 0.0965], ["Fe", "4i", 0.2885, 0, 0.6339], ["Ge", "4i", 0.355, 0, 0.4121], ["Ge", "4i", 0.469, 0, 0.1199]], "relaxed_in": "r²SCAN", "starting_structure": "a calculated one from the Alexandria database"}, "values": {"mean_charges_e": {"Ti": 1.3, "Fe": -0.3, "Ge": -1.15}, "charges_of_unlike_sites_e": {"Ti1": 1.33, "Ti2": 1.27, "Ge1": -0.94, "Ge2": -1.36}, "mean_basin_volumes_Å3": {"Ti": 11.3, "Fe": 13.4, "Ge": 19.9}}, "ground_state": {"method": "r²SCAN", "program": "our DFT code", "energy_above_hull_meV_per_atom": 102, "magnetic_order": "antiferromagnetic"}, "notes_on_the_results": {"notes": ["The remaining notes are on the crystal's structure and ground state.", "In its magnetic order, a distortion strains the crystal by up to 0.3% and shifts atoms by up to 0.01 Å, which is averaged out in the structure that is given."]}, "run_times": {"this_property": ["Our DFT code, r²SCAN single point with Bader charges (20 atoms, 350 k-points, spin-polarised): 3.5 min on 16 vCPUs (Intel Xeon)."]}}